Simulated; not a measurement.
{"material": "amorphous Y₇₃Hf₂₁Al₆ oxynitride with 40% N", "family": "amorphous high-κ oxides", "design": {"base": "Y", "second": "Al", "second_percent": 6, "third": "Hf", "third_percent": 21, "fourth": null, "fourth_percent": 0, "nitrogen": 40}, "nominal_atomic_percent": {"Al": 2.57, "Hf": 8.98, "N": 22.89, "O": 34.33, "Y": 31.23}, "method": "One cell of this glass, which learned potentials quenched from the melt and DFT then relaxed. One cell's values scatter about the glass's. Springs kept the hot anions from pairing. So fast a quench leaves more disorder than a real glass has, and the composition may really crystallise or unmix. VASP then calculated the cells in r²SCAN+rVV10 at one k-point, without spin. A cell counts as relaxed if no force is over 0.15 eV/Å. A learned potential proposes how the ions follow a strain or a field, and directions in which it slides are pinned. That can leave one cell's modulus a fifth too high. The moduli are Voigt's averages, an upper bound. Neighbours are counted within 1.32 times the cation's usual distance to its three nearest anions, and their means are over the cations. The mean bond length averages each kind of bond's median. The formation energy is from the elements' crystals and molecules, whose runs had their own cutoff and k-meshes, with no correction. The electrons' responses are plain r²SCAN's. The spectrum is of independent electrons on a finer mesh, with the empty bands raised by HSE06's shift. Tauc's line is fitted where α is 30,000 to 200,000 per cm, and no gap is given where it ends well below the cells' lowest transitions. The index is at 633 nm, from ε∞ in a finite field, with that spectrum's dispersion.", "check_against_measurements": {"summary": "Against measurements on dense films and bulk glasses of oxides and oxynitrides, this method's mean error, and its root-mean-square error in a change, were: density 1% low and 5% (45 cases); Young's modulus 18% low and 21% (29 cases); index 1% high and 3% (34 cases); dielectric constant κ 3% low and 37% (76 cases); Tauc gap 13% low and 23% (31 cases, and 1 with no value). Over amorphous materials of all sorts, they were 1% high and 2% for 50 bond lengths, and 1% high and 13% for 53 coordination numbers. No formation energy or thermal conductivity was compared.", "properties": {"density": {"bar": "met", "least_change_taken_as_resolved": "12%"}, "Young's modulus": {"bar": "missed, with an error in a change of 21% (23% among films), against a bar of 11% and 64% for predicting no change", "least_change_taken_as_resolved": "26%"}, "refractive index": {"bar": "missed, with an error in a change of 4.1% among films, against a bar of 3.5% and 19% for predicting no change", "least_change_taken_as_resolved": "7%"}, "dielectric constant κ": {"bar": "missed, with an error in a change of 37% (45% among films), against a bar of 15% and 90% for predicting no change", "least_change_taken_as_resolved": "57%"}, "Tauc gap": {"bar": "missed, with an error in a change of 23%, against a bar of 9% and 39% for predicting no change", "least_change_taken_as_resolved": "26%"}, "mean bond length": {"bar": "missed, with an error in a change of 2.7% among films, against a bar of 2% and 22% for predicting no change", "least_change_taken_as_resolved": "4%"}, "mean coordination number": {"bar": "missed, with an error in a change of 13% (15% among films), against a bar of 10% and 69% for predicting no change", "least_change_taken_as_resolved": "17%"}}}, "atoms_in_the_cell": {"Al": 3, "Hf": 9, "N": 24, "O": 36, "Y": 33}, "density_g_per_cm3": 5.994, "youngs_modulus_gpa": 112.3, "mean_coordination": 5.578, "mean_bond_length_angstrom": 2.261, "formation_energy_ev_per_atom": -2.876, "static_dielectric_constant": 21.616, "refractive_index": 2.297, "tauc_gap_ev": 3.145, "bulk_modulus_gpa": 116.06, "shear_modulus_gpa": 41.943, "electronic_dielectric_constant": 4.953, "hse06_gap_between_levels_at_gamma_ev": 3.126, "failures": [], "structure_from_the_learned_potential": {"cubic_cell_side_angstrom": 11.528, "positions_angstrom": {"Al": [[10.782, 1.127, 1.318], [3.497, 5.021, 2.529], [5.044, 1.2, 6.951]], "Hf": [[10.932, 2.845, 7.021], [3.461, 11.346, 4.36], [8.616, 4.602, 8.281], [2.957, 8.581, 2.831], [10.426, 0.835, 10.019], [1.271, 9.371, 9.269], [1.71, 3.312, 0.141], [8.898, 4.789, 2.677], [8.11, 10.058, 0.121]], "N": [[9.34, 9.063, 1.454], [0.84, 3.948, 6.178], [8.344, 8.717, 10.096], [4.791, 9.458, 3.617], [3.392, 10.722, 9.791], [5.264, 6.019, 10.448], [2.942, 1.864, 11.027], [2.188, 1.457, 4.623], [10.278, 5.713, 1.297], [8.804, 6.482, 7.334], [9.453, 0.265, 0.31], [9.08, 11.427, 8.85], [0.564, 10.956, 10.347], [4.029, 6.806, 2.102], [8.248, 0.088, 6.086], [5.475, 2.404, 5.585], [2.015, 10.032, 4.088], [8.997, 2.66, 9.63], [0.002, 7.964, 10.435], [11.427, 2.372, 0.099], [8.936, 3.358, 6.512], [3.835, 2.054, 8.042], [1.81, 4.516, 1.866], [6.608, 4.774, 7.886]], "O": [[7.443, 6.093, 1.801], [8.411, 5.798, 4.457], [4.597, 11.183, 6.121], [10.814, 10.088, 4.998], [1.148, 8.086, 1.633], [4.102, 0.701, 2.585], [5.729, 6.218, 4.938], [3.177, 4.476, 4.259], [3.524, 9.691, 1.091], [10.562, 1.709, 2.968], [3.396, 4.981, 7.318], [10.706, 4.564, 3.771], [6.512, 11.517, 11.419], [5.927, 2.94, 10.625], [7.635, 3.285, 3.628], [0.244, 6.835, 7.092], [7.607, 8.691, 4.225], [10.831, 1.363, 5.59], [1.375, 4.773, 10.312], [6.48, 8.898, 0.981], [3.023, 7.975, 6.799], [2.666, 7.907, 9.944], [6.901, 0.411, 3.282], [6.418, 8.996, 6.812], [5.595, 8.792, 9.288], [11.199, 9.279, 7.853], [4.86, 3.942, 2.078], [8.327, 3.672, 0.935], [10.79, 4.455, 8.49], [1.926, 10.393, 7.508], [0.493, 11.382, 1.728], [8.665, 5.76, 10.096], [10.896, 7.371, 4.412], [2.082, 7.224, 4.211], [11.518, 1.342, 8.239], [6.093, 0.45, 8.239]], "Y": [[10.193, 4.211, 10.979], [10.352, 11.1, 6.936], [0.402, 6.282, 2.776], [4.846, 0.979, 10.096], [0.44, 0.113, 3.985], [7.786, 1.906, 11.379], [2.09, 0.771, 8.706], [9.626, 8.885, 3.648], [6.871, 4.236, 5.601], [1.317, 5.312, 8.049], [5.474, 10.703, 1.879], [3.629, 6.359, 5.513], [6.028, 7.513, 2.876], [6.592, 10.486, 5.068], [6.783, 6.903, 9.17], [5.556, 2.255, 3.33], [2.347, 11.434, 0.322], [3.13, 3.088, 6.046], [7.956, 1.575, 7.829], [1.538, 6.744, 11.359], [8.827, 1.594, 4.485], [11.285, 9.558, 0.559], [10.126, 7.658, 8.75], [8.847, 7.116, 0.399], [1.059, 8.617, 5.814], [0.984, 3.29, 3.838], [10.363, 5.697, 5.73], [6.118, 4.743, 0.518], [4.527, 8.282, 11.09], [7.374, 7.289, 5.865], [4.784, 4.213, 8.966], [7.321, 10.072, 8.504], [4.094, 9.555, 7.753]]}}, "structure_relaxed_by_dft": {"cubic_cell_side_angstrom": 11.53, "positions_angstrom": {"Al": [[10.759, 1.119, 1.334], [3.503, 5.009, 2.522], [5.049, 1.18, 6.956]], "Hf": [[10.931, 2.859, 7.036], [3.456, 11.349, 4.369], [8.605, 4.638, 8.286], [2.95, 8.57, 2.829], [10.47, 0.844, 10.035], [1.301, 9.36, 9.269], [1.688, 3.309, 0.134], [8.891, 4.768, 2.687], [8.117, 10.077, 0.097]], "N": [[9.332, 9.076, 1.462], [0.838, 3.956, 6.171], [8.368, 8.732, 10.08], [4.794, 9.44, 3.629], [3.402, 10.671, 9.826], [5.291, 6.048, 10.442], [2.925, 1.854, 11.022], [2.186, 1.461, 4.63], [10.245, 5.728, 1.296], [8.848, 6.522, 7.329], [9.447, 0.261, 0.3], [9.101, 11.471, 8.86], [0.574, 10.959, 10.341], [4.005, 6.794, 2.107], [8.242, 11.513, 6.14], [5.483, 2.372, 5.588], [2.013, 10.041, 4.074], [8.999, 2.709, 9.619], [0.06, 7.971, 10.441], [11.409, 2.376, 0.129], [8.91, 3.358, 6.528], [3.849, 2.045, 8.05], [1.814, 4.533, 1.835], [6.599, 4.893, 7.816]], "O": [[7.428, 6.066, 1.824], [8.404, 5.752, 4.473], [4.589, 11.177, 6.129], [10.835, 10.093, 5.027], [1.157, 8.089, 1.623], [4.126, 0.68, 2.609], [5.702, 6.177, 4.885], [3.166, 4.462, 4.25], [3.535, 9.697, 1.117], [10.492, 1.648, 2.992], [3.398, 4.98, 7.306], [10.716, 4.559, 3.756], [6.508, 0.001, 11.439], [5.946, 2.954, 10.576], [7.633, 3.251, 3.62], [0.267, 6.841, 7.059], [7.593, 8.632, 4.241], [10.811, 1.364, 5.64], [1.346, 4.767, 10.315], [6.493, 8.89, 0.961], [3.03, 7.98, 6.785], [2.692, 7.882, 9.915], [6.911, 0.378, 3.318], [6.373, 8.934, 6.809], [5.636, 8.864, 9.278], [11.224, 9.268, 7.867], [4.862, 3.932, 2.058], [8.32, 3.663, 0.942], [10.772, 4.52, 8.435], [1.926, 10.416, 7.503], [0.482, 11.388, 1.729], [8.641, 5.775, 10.108], [10.866, 7.383, 4.396], [2.056, 7.225, 4.212], [0.04, 1.42, 8.296], [6.106, 0.455, 8.247]], "Y": [[10.184, 4.232, 10.994], [10.392, 11.096, 6.964], [0.373, 6.299, 2.767], [4.846, 0.991, 10.103], [0.429, 0.131, 4.001], [7.796, 1.916, 11.366], [2.109, 0.762, 8.73], [9.606, 8.92, 3.673], [6.865, 4.218, 5.566], [1.323, 5.341, 8.049], [5.501, 10.688, 1.901], [3.617, 6.355, 5.498], [6.015, 7.496, 2.878], [6.567, 10.414, 5.077], [6.794, 6.967, 9.168], [5.56, 2.246, 3.318], [2.345, 11.428, 0.338], [3.138, 3.077, 6.064], [7.959, 1.587, 7.849], [1.603, 6.734, 11.371], [8.792, 1.545, 4.506], [11.291, 9.549, 0.555], [10.156, 7.648, 8.777], [8.793, 7.129, 0.422], [1.049, 8.618, 5.807], [1.018, 3.327, 3.846], [10.369, 5.704, 5.729], [6.125, 4.743, 0.501], [4.52, 8.402, 11.049], [7.341, 7.215, 5.885], [4.812, 4.274, 8.945], [7.373, 10.085, 8.427], [4.109, 9.55, 7.744]]}}, "run_times": ["melt and quench on the learned potential PET-MAD-S 1.6 (with VASP's single points, to correct its pressure), 6 runs (96 to 105 atoms): 7,631 to 12,032 s each on 4 vCPUs (AMD EPYC).", "r²SCAN+rVV10 relaxation in VASP, 6 runs (96 to 105 atoms): 214 to 755 s each on 16 vCPUs (AMD EPYC).", "r²SCAN response to a field in VASP, 4 runs (96 to 105 atoms): 1,015 to 3,141 s each on 16 vCPUs (AMD EPYC, Intel Xeon).", "r²SCAN+rVV10 force constants in VASP, 4 runs (96 to 105 atoms): 339 to 769 s each on 16 vCPUs (AMD EPYC, Intel Xeon).", "r²SCAN+rVV10 elastic constants in VASP, 6 runs (96 to 105 atoms): 941 to 1,404 s each on 16 vCPUs (AMD EPYC, Intel Xeon).", "HSE06 levels in VASP, 4 runs (96 to 105 atoms): 258 to 460 s each on 16 vCPUs (AMD EPYC, Intel Xeon).", "r²SCAN optical spectrum in VASP, 4 runs (96 to 105 atoms): 550 to 980 s each on 16 vCPUs (AMD EPYC, Intel Xeon)."]}